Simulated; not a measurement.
{"formula": "C12H12N2O2S", "space_group": "P-1", "property": "refractive index and optical absorption", "method": {"name": "r²SCAN+rVV10 by independent particles, moved to HSE06's gap, without excitons, local fields, phonons or spin–orbit coupling", "program": "dft", "known_error": "In our tests on three crystals of molecules or rare-gas atoms the refractive index was 6 to 9% too high, partly because their relaxed cells are denser than the measured ones."}, "notes": ["Local fields, which are strong in a molecule or a molecular ion, would lower the index most along its bonds, and can halve the birefringence, though they hardly changed a carbonate's.", "The onsets rest on HSE06's gap, which is too narrow in such crystals, and leave out excitons, which lower a real edge and so take back much of that error, or reverse it. In our two tests, that gap lay 0.3 and 0.4 eV above the measured edge of absorption.", "Coordinates of k are in the reciprocal axes of the conventional cell.", "The remaining notes are on the crystal's structure and ground state.", "In a crystal of molecules, the gap in r²SCAN+rVV10 was typically 35 to 45% narrower than by G₀W₀ in our tests."], "caution": "The crystal's structure or ground state is in some doubt; see the notes after the results.", "values": {"refractive_index_at_long_wavelengths": 1.9, "electronic_permittivity": 3.6, "refractive_index_at_589_nm": 2.02, "refractive_index_at_589_nm_by_polarisation": {"at 22° from a": 1.58, "nearly perpendicular to the ac plane": 2.1, "at 22° from c": 2.31}, "birefringence_at_long_wavelengths": 0.541, "birefringence_at_589_nm": 0.729, "abbe_number": 7.1, "onset_of_direct_absorption_at_1_per_μm_eV": 2.89, "onset_above_band_gap_eV": 0.15, "onset_of_direct_absorption_at_10_per_μm_eV": 3.02, "direct_absorption_at_589_nm_per_μm": 0, "efficiency_of_an_ideal_solar_cell_0.5_μm_thick_by_direct_absorption_percent": 5.5}, "structure": {"cell": {"a": 7.189, "b": 8.528, "c": 9.811, "alpha": 103.95, "beta": 91.05, "gamma": 110.19}, "sites": [["C", "2i", 0.0348, 0.1892, 0.3255], ["C", "2i", 0.1575, 0.34, 0.4432], ["C", "2i", 0.1998, 0.296, 0.5643], ["C", "2i", 0.1872, 0.3687, 0.9109], ["C", "2i", 0.2256, 0.5168, 0.4409], ["C", "2i", 0.2934, 0.0241, 0.0551], ["C", "2i", 0.3371, 0.3504, 0.8072], ["C", "2i", 0.3395, 0.6393, 0.5697], ["C", "2i", 0.3825, 0.585, 0.6876], ["C", "2i", 0.4292, 0.1398, 0.184], ["C", "2i", 0.4691, 0.071, 0.2933], ["C", "2i", 0.4159, 0.8189, 0.5852], ["H", "2i", 0.0388, 0.3504, 0.2178], ["H", "2i", 0.0364, 0.284, 0.8641], ["H", "2i", 0.142, 0.1617, 0.5673], ["H", "2i", 0.1397, 0.0118, 0.0731], ["H", "2i", 0.2229, 0.3317, 1.0042], ["H", "2i", 0.1931, 0.5022, 0.9443], ["H", "2i", 0.3201, 0.2149, 0.7672], ["H", "2i", 0.2984, 0.8941, 0.0309], ["H", "2i", 0.3273, 0.0761, 0.9637], ["H", "2i", 0.4062, 0.9323, 0.2804], ["H", "2i", 0.4893, 0.4258, 0.855], ["H", "2i", 0.3802, 0.8659, 0.4987], ["O", "2i", 0.0196, 0.7797, 0.7917], ["O", "2i", 0.0153, 0.9595, 0.6648], ["N", "2i", 0.3075, 0.4101, 0.6816], ["N", "2i", 0.5057, 0.3086, 0.1934], ["S", "2i", 0.1815, 0.5879, 0.3008]], "relaxed_in": "r²SCAN+rVV10", "starting_structure": "a measured one from the Crystallography Open Database"}, "ground_state": {"method": "r²SCAN+rVV10", "program": "dft", "energy_above_hull_meV_per_atom": 172, "magnetic_order": "none"}, "notes_on_the_results": {"notes": ["Every transition is moved up by 0.65 eV, which makes the least direct gap 2.89 eV, as in HSE06. The band gap in HSE06 is 2.74 eV, and without phonons nothing is absorbed between the two.", "The transition across r²SCAN+rVV10's least direct gap, at a point near k = (−0.05, 0.18, 0.16), is weak: its Kane energy 2|p|²/m is 0.08 eV, as a mean over polarisations. The first transition at that point whose mean Kane energy is 1 eV or more lies 1.45 eV higher.", "Some polarisation reaches 1 per μm at 2.89 eV, and at 4.11 eV all of them do, a spread of 1.21 eV. The first polarisation lies at 19° from c and the last at 18° from a, 87° apart.", "Up to 10 eV, the mean ε₂, smoothed by 0.1 eV, has 7 peaks, of which the lowest in energy and the most prominent are 3.1 at 3.2 eV, 4.5 at 4.5 eV, 3.1 at 5.1 eV and 2.8 at 5.6 eV.", "Sunlight (AM1.5G) offers 3.6 mA/cm² above the band gap of 2.74 eV, of which a film 500 nm thick on a mirror, with no reflection at its front, absorbs 2.4 by direct transitions. With only the radiative loss of a perfect absorber with that gap, a film's efficiency would be 5.5%.", "The remaining notes are on the crystal's structure and ground state.", "The crystal's relaxation moved far from the starting structure.", "Its volume ends 8% smaller than in the measured structure from which it began. The calculation leaves out thermal and zero-point expansion."]}, "run_times": {"this_property": ["HSE06 single point with band energies (58 atoms, 24 k-points, bands at 5 k-points): 36 s on 32 vCPUs (AMD EPYC).", "r²SCAN+rVV10 single point with independent-particle optics (58 atoms, 36 k-points, 224 bands, k·p interpolation between the k-points): 52 s on 16 vCPUs (AMD EPYC).", "r²SCAN+rVV10 single point with independent-particle optics (58 atoms, 36 k-points, 1 k-point for the optics, 74 empty bands): 28 s on 16 vCPUs (AMD EPYC).", "Together these used 41 vCPU-minutes."]}}